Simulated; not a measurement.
{"material": "amorphous Be₁O₀.₆₁N₀.₂₆ on monolayer WSe₂", "family": "amorphous insulators on monolayer channels", "design": {"channel": "WSe2", "host": "Be", "guest": null, "share": 0.1, "nitrogen": 0.3}, "what": "one periodic stack of amorphous Be₁O₀.₆₁N₀.₂₆ and monolayer WSe₂, with two interfaces", "formula": "Be103W12H8N28O65Se24", "method": "A stack is periodic, with one perfect trigonal prismatic sheet of 12 formula units between the two faces of a film of the insulator. The film was melted and quenched alone by the learned potential PET-MAD, with every mass set to 25 u, and four hydrogens on each face, which extra anions balance (two H₂O in an oxide). Restraints kept it within 21 Å, the anions apart, and each hydrogen on an anion near its face. That potential, with D3's dispersion, laid the sheet on the film and set the stack's height. Then r²SCAN+rVV10 relaxed its atoms for up to about eight steps at Γ, and r²SCAN at one other k-point lined up the sheet and the film's middle by the potentials at their atoms. The insulator's edges are medians over 6 cells of the glass alone, which PET-MAD quenched and r²SCAN relaxed. They are from PBE0 with 1/ε∞ of exact exchange, in one snapshot of PET-MAD's zero-point and 300 K vibrations. The sheet is cut from the 2H crystal, as r²SCAN+rVV10 relaxes that. Its edges are the free sheet's in HSE06, each moved as spin–orbit coupling moves r²SCAN's. The code is our DFT code, but for the crystal, the spin–orbit shifts and the glass's ε∞, which are VASP's.", "check_against_measurements": {"summary": "This method failed its check, against 20 barriers for holes by photoemission on MoS₂ and WS₂ of one or more layers. A change of insulator was 1.31 eV off (root mean square), where 0.5 was allowed and predicting no change gives 1.28. The values were 1.0 eV off, and the worst, one each of TiO₂ and ZnO, 2.5 eV. Three changes of channel on silica were 0.95 eV off, against 0.57. Six conduction edges by internal photoemission were from 0.4 eV too low to 1.4 eV too high. These figures are from before hydrogen was tethered to the anions in the melt. The channel's gap, which the barrier for electrons subtracts, is unchecked, as are the density, the permittivity and the bonds.", "properties": {}}, "caveats": ["The barriers rest on the dipoles of the film's faces, which the potential and the assumed amount of hydrogen set, and the standard errors leave that out. The potential feels no long-range field, and nothing keeps a film unpolarised. So a stack's barriers are for the film's middle, between faces whose own can differ by 2 eV. An insulator that is grown on a sheet may meet it quite differently, and its screening of the sheet's gap isn't included.", "A stack has a gap if r²SCAN gives it over 0.3 eV at its one k-point. The others are averaged in, and the mean is unsound if they are the majority.", "By our own rule, a cell is partly crystallised if its cations' strongest Bragg peak is over half a perfect crystal's. Glassy ones have 0.15 to 0.4 of it, and some lie between.", "The hybrid's gaps of these glasses can miss those of real films by about 2 eV either way. Silica's is 9.9 eV against a measured 8.9 (Afanas'ev and Stesmans, 2000).", "The quick quench leaves defects in some films, such as molecules of water, or silicon with under four anions."], "this_stack": {"electron_barrier_ev": 3.194, "hole_barrier_ev": 1.628, "r2scan_gap_at_one_k_point_ev": 1.408}, "mean_of_all_stacks": {"electron_barrier_ev": 3.007, "hole_barrier_ev": 1.815, "percent_with_a_gap": 100.0}, "partly_crystallised": false, "strongest_bragg_peak_of_the_cations": 0.177, "closest_pair_across_without_hydrogen": {"atoms": "Se–Be", "angstrom": 2.3}, "hydrogens_on_no_anion": 0, "oxygens_with_two_or_more_hydrogens": 0, "quench_ps": 15.3, "structure_from_learned_potential": {"lattice_angstrom": [[11.424, 0.0, 0.0], [-5.712, 9.894, 0.0], [0.0, 0.0, 24.815]], "sites_fractional": [["W", 0.1189, 0.6203, 0.0586], ["Se", 0.7848, 0.2874, 0.9911], ["Se", 0.786, 0.288, 0.126], ["W", 0.2864, 0.9546, 0.0586], ["Se", 0.9532, 0.6207, 0.9915], ["Se", 0.9529, 0.6207, 0.126], ["W", 0.1224, 0.1195, 0.0574], ["Se", 0.7861, 0.7859, 0.9918], ["Se", 0.7859, 0.7866, 0.1259], ["W", 0.2866, 0.4548, 0.0573], ["Se", 0.9504, 0.1184, 0.9946], ["Se", 0.9518, 0.1199, 0.1231], ["W", 0.452, 0.787, 0.0589], ["Se", 0.1188, 0.4547, 0.9907], ["Se", 0.1202, 0.4535, 0.1253], ["W", 0.4544, 0.2874, 0.0571], ["Se", 0.1201, 0.9523, 0.9906], ["Se", 0.1197, 0.9549, 0.1257], ["W", 0.6193, 0.6207, 0.0583], ["Se", 0.2871, 0.2877, 0.9899], ["Se", 0.2878, 0.2872, 0.1226], ["W", 0.781, 0.9497, 0.0588], ["Se", 0.4534, 0.6219, 0.991], ["Se", 0.4522, 0.62, 0.1252], ["W", 0.6186, 0.1213, 0.059], ["Se", 0.2859, 0.7871, 0.9917], ["Se", 0.2854, 0.7873, 0.1259], ["W", 0.7866, 0.4544, 0.0586], ["Se", 0.4533, 0.1198, 0.9909], ["Se", 0.4522, 0.1222, 0.1259], ["W", 0.9536, 0.7873, 0.0587], ["Se", 0.6213, 0.4552, 0.9908], ["Se", 0.6187, 0.4541, 0.1251], ["W", 0.9519, 0.2905, 0.0582], ["Se", 0.6163, 0.9535, 0.9923], ["Se", 0.618, 0.9538, 0.1263], ["O", 0.0519, 0.632, 0.5717], ["Be", 0.131, 0.2381, 0.8379], ["O", 0.2046, 0.394, 0.7269], ["O", 0.7018, 0.2237, 0.7082], ["Be", 0.725, 0.3624, 0.7318], ["N", 0.3918, 0.6697, 0.7378], ["O", 0.9649, 0.3445, 0.6829], ["Be", 0.0015, 0.0699, 0.5645], ["Be", 0.3709, 0.1491, 0.7003], ["Be", 0.7536, 0.9772, 0.8234], ["Be", 0.3743, 0.7547, 0.6886], ["Be", 0.4024, 0.972, 0.5409], ["Be", 0.62, 0.6987, 0.4343], ["O", 0.0747, 0.7906, 0.7404], ["Be", 0.3356, 0.5197, 0.6162], ["O", 0.0235, 0.0284, 0.3274], ["O", 0.2021, 0.4813, 0.4349], ["Be", 0.0517, 0.0916, 0.3979], ["Be", 0.3056, 0.6075, 0.3302], ["Be", 0.5068, 0.6566, 0.704], ["O", 0.6286, 0.8138, 0.3909], ["Be", 0.7595, 0.3864, 0.4919], ["O", 0.861, 0.3729, 0.5374], ["Be", 0.754, 0.5128, 0.3837], ["Be", 0.7621, 0.2014, 0.4534], ["Be", 0.7587, 0.2846, 0.5834], ["O", 0.7836, 0.9763, 0.8897], ["N", 0.3315, 0.0479, 0.7534], ["Be", 0.2243, 0.2664, 0.7428], ["Be", 0.3476, 0.6102, 0.4243], ["Be", 0.4912, 0.4334, 0.2584], ["Be", 0.3087, 0.3956, 0.6775], ["Be", 0.622, 0.2251, 0.2743], ["O", 0.2328, 0.6904, 0.4955], ["O", 0.7788, 0.0573, 0.698], ["Be", 0.721, 0.8712, 0.3392], ["O", 0.419, 0.1136, 0.5412], ["Be", 0.5058, 0.8383, 0.3754], ["Be", 0.7008, 0.4422, 0.6492], ["Be", 0.0979, 0.3415, 0.3344], ["O", 0.3253, 0.8587, 0.5834], ["Be", 0.4099, 0.3796, 0.5417], ["Be", 0.178, 0.5359, 0.4906], ["O", 0.4793, 0.1017, 0.2788], ["N", 0.7976, 0.5435, 0.5106], ["Be", 0.568, 0.015, 0.4308], ["N", 0.5342, 0.5022, 0.3158], ["O", 0.7738, 0.7874, 0.3144], ["Be", 0.2232, 0.9011, 0.7334], ["Be", 0.7003, 0.6169, 0.5143], ["Be", 0.6345, 0.4319, 0.3113], ["O", 0.776, 0.1773, 0.6102], ["O", 0.7877, 0.5615, 0.3205], ["Be", 0.3236, 0.2248, 0.4377], ["N", 0.8252, 0.7098, 0.7453], ["Be", 0.935, 0.6711, 0.7734], ["O", 0.3181, 0.2584, 0.4985], ["Be", 0.393, 0.763, 0.5969], ["Be", 0.9025, 0.3236, 0.3011], ["O", 0.5737, 0.3368, 0.2598], ["Be", 0.2028, 0.8036, 0.3705], ["O", 0.8066, 0.5767, 0.6193], ["Be", 0.8217, 0.7276, 0.6195], ["O", 0.5495, 0.9635, 0.7382], ["N", 0.6534, 0.2487, 0.4635], ["Be", 0.1034, 0.8427, 0.4659], ["Be", 0.7583, 0.5538, 0.7335], ["O", 0.8526, 0.9438, 0.7911], ["O", 0.1902, 0.0914, 0.404], ["Be", 0.1402, 0.701, 0.7137], ["N", 0.4695, 0.9542, 0.4857], ["O", 0.9862, 0.6437, 0.8293], ["N", 0.4656, 0.5324, 0.6582], ["O", 0.2259, 0.8601, 0.4298], ["Be", 0.8928, 0.87, 0.4709], ["Be", 0.075, 0.3782, 0.8622], ["Be", 0.9275, 0.8763, 0.3072], ["O", 0.516, 0.8359, 0.6448], ["N", 0.6311, 0.4226, 0.7059], ["O", 0.1178, 0.2039, 0.2222], ["Be", 0.192, 0.3868, 0.5644], ["N", 0.5316, 0.9902, 0.3655], ["Be", 0.9904, 0.5375, 0.3711], ["O", 0.0907, 0.2531, 0.3897], ["O", 0.466, 0.6254, 0.4574], ["N", 0.1955, 0.3492, 0.6266], ["N", 0.3319, 0.2697, 0.6979], ["N", 0.6479, 0.3223, 0.6039], ["Be", 0.9636, 0.83, 0.7204], ["Be", 0.9786, 0.4813, 0.7103], ["N", 0.2707, 0.621, 0.2671], ["Be", 0.6919, 0.4683, 0.5675], ["O", 0.9382, 0.1578, 0.5336], ["O", 0.7429, 0.2286, 0.3018], ["Be", 0.9142, 0.0984, 0.9049], ["N", 0.7888, 0.0303, 0.3423], ["N", 0.8641, 0.493, 0.7498], ["N", 0.2617, 0.4463, 0.3302], ["Be", 0.2452, 0.3838, 0.3961], ["O", 0.97, 0.3982, 0.8322], ["Be", 0.6992, 0.0978, 0.7472], ["Be", 0.9966, 0.0312, 0.766], ["O", 0.7671, 0.1225, 0.8041], ["Be", 0.2414, 0.5478, 0.7445], ["O", 0.9332, 0.9211, 0.5322], ["Be", 0.25, 0.1025, 0.7805], ["N", 0.9949, 0.9811, 0.704], ["Be", 0.1977, 0.0837, 0.3337], ["O", 0.6155, 0.3685, 0.3732], ["Be", 0.1816, 0.7586, 0.5437], ["O", 0.2752, 0.6241, 0.6242], ["Be", 0.8858, 0.0186, 0.679], ["O", 0.4155, 0.1452, 0.4279], ["O", 0.979, 0.4627, 0.2611], ["Be", 0.0344, 0.3481, 0.4142], ["Be", 0.4367, 0.6181, 0.5184], ["Be", 0.1297, 0.834, 0.3038], ["O", 0.9839, 0.8159, 0.6196], ["Be", 0.8911, 0.2389, 0.8303], ["Be", 0.3625, 0.372, 0.332], ["Be", 0.7707, 0.8128, 0.7554], ["Be", 0.6043, 0.8165, 0.5943], ["Be", 0.6854, 0.636, 0.333], ["N", 0.0828, 0.6724, 0.3314], ["O", 0.6677, 0.5969, 0.4022], ["Be", 0.3463, 0.9363, 0.6408], ["O", 0.6993, 0.9455, 0.5546], ["N", 0.4432, 0.0984, 0.6537], ["Be", 0.2598, 0.2705, 0.2482], ["Be", 0.936, 0.6615, 0.3062], ["O", 0.9589, 0.7858, 0.4467], ["Be", 0.5331, 0.4597, 0.382], ["O", 0.9217, 0.2777, 0.4559], ["O", 0.9962, 0.4031, 0.3589], ["Be", 0.2912, 0.1578, 0.5484], ["O", 0.7261, 0.753, 0.4863], ["N", 0.2929, 0.8385, 0.6941], ["N", 0.1501, 0.155, 0.7906], ["Be", 0.2459, 0.2255, 0.6247], ["Be", 0.4211, 0.0039, 0.3269], ["Be", 0.9172, 0.5304, 0.5438], ["Be", 0.4886, 0.405, 0.6885], ["Be", 0.3228, 0.8284, 0.4664], ["Be", 0.0365, 0.9866, 0.6405], ["Be", 0.9762, 0.6685, 0.6241], ["N", 0.1459, 0.0771, 0.5886], ["Be", 0.4754, 0.2053, 0.5976], ["O", 0.3609, 0.7092, 0.378], ["Be", 0.9339, 0.1001, 0.3193], ["Be", 0.1294, 0.599, 0.6189], ["O", 0.578, 0.5069, 0.5514], ["O", 0.9918, 0.2432, 0.2899], ["Be", 0.7699, 0.844, 0.5463], ["N", 0.7165, 0.0436, 0.4551], ["O", 0.6399, 0.7958, 0.7242], ["Be", 0.8816, 0.6312, 0.4561], ["Be", 0.6277, 0.9184, 0.6927], ["Be", 0.3044, 0.4955, 0.266], ["O", 0.1179, 0.5703, 0.7506], ["Be", 0.1159, 0.5885, 0.2836], ["Be", 0.5671, 0.254, 0.414], ["O", 0.593, 0.8469, 0.8224], ["Be", 0.8827, 0.1086, 0.4738], ["O", 0.3626, 0.4223, 0.231], ["O", 0.3474, 0.4822, 0.5502], ["Be", 0.426, 0.9866, 0.7232], ["Be", 0.6028, 0.2043, 0.6588], ["Be", 0.77, 0.984, 0.4071], ["Be", 0.4285, 0.2024, 0.2786], ["N", 0.7015, 0.7442, 0.5996], ["O", 0.4767, 0.7377, 0.5542], ["O", 0.3869, 0.2803, 0.5918], ["Be", 0.6176, 0.9573, 0.5056], ["Be", 0.0606, 0.914, 0.5624], ["Be", 0.6852, 0.0847, 0.3348], ["N", 0.3069, 0.219, 0.299], ["N", 0.9998, 0.2173, 0.8697], ["Be", 0.2797, 0.0167, 0.4013], ["O", 0.1401, 0.8642, 0.5247], ["O", 0.3749, 0.3626, 0.3996], ["Be", 0.5223, 0.8063, 0.7652], ["O", 0.9111, 0.0372, 0.6184], ["O", 0.9947, 0.804, 0.2801], ["O", 0.8875, 0.5349, 0.4129], ["O", 0.0435, 0.6104, 0.6649], ["Be", 0.8202, 0.0814, 0.5828], ["Be", 0.5762, 0.5933, 0.6069], ["O", 0.9169, 0.0079, 0.4354], ["Be", 0.0992, 0.3494, 0.6751], ["N", 0.2544, 0.948, 0.3364], ["O", 0.2221, 0.4029, 0.849], ["Be", 0.4921, 0.1306, 0.4836], ["Be", 0.9615, 0.3094, 0.5202], ["Be", 0.8216, 0.2093, 0.6721], ["O", 0.104, 0.4272, 0.533], ["Be", 0.9797, 0.515, 0.7977], ["H", 0.0431, 0.2315, 0.255], ["H", 0.0742, 0.1069, 0.2211], ["H", 0.3192, 0.7048, 0.2437], ["H", 0.9824, 0.4418, 0.2236], ["H", 0.3005, 0.4736, 0.8316], ["H", 0.746, 0.8898, 0.9068], ["H", 0.0683, 0.7146, 0.8443], ["H", 0.5434, 0.8624, 0.8499]]}, "structure_after_r2scan": {"lattice_angstrom": [[11.424, 0.0, 0.0], [-5.712, 9.894, 0.0], [0.0, 0.0, 24.815]], "sites_fractional": [["W", 0.0998, 0.5978, 0.0587], ["Se", 0.7667, 0.2649, 0.9908], ["Se", 0.7664, 0.2655, 0.1261], ["W", 0.266, 0.9314, 0.0582], ["Se", 0.9337, 0.5987, 0.9912], ["Se", 0.9328, 0.598, 0.1259], ["W", 0.1027, 0.0979, 0.0582], ["Se", 0.7666, 0.7642, 0.9913], ["Se", 0.7652, 0.7632, 0.1261], ["W", 0.2666, 0.4313, 0.0576], ["Se", 0.9326, 0.0967, 0.9944], ["Se", 0.9323, 0.0967, 0.1247], ["W", 0.4325, 0.7652, 0.0584], ["Se", 0.0993, 0.4319, 0.9908], ["Se", 0.1011, 0.4312, 0.126], ["W", 0.4351, 0.2657, 0.0566], ["Se", 0.0998, 0.9305, 0.9907], ["Se", 0.1006, 0.9322, 0.1263], ["W", 0.5995, 0.5978, 0.0578], ["Se", 0.2669, 0.2649, 0.9896], ["Se", 0.2705, 0.2652, 0.1233], ["W", 0.7625, 0.9282, 0.0588], ["Se", 0.4329, 0.5989, 0.9905], ["Se", 0.4328, 0.5984, 0.125], ["W", 0.6003, 0.098, 0.0585], ["Se", 0.2655, 0.7643, 0.991], ["Se", 0.2661, 0.7653, 0.1258], ["W", 0.7665, 0.4317, 0.0582], ["Se", 0.4339, 0.0968, 0.9905], ["Se", 0.4333, 0.0995, 0.1251], ["W", 0.9336, 0.7654, 0.0587], ["Se", 0.6018, 0.4329, 0.9899], ["Se", 0.5991, 0.4314, 0.125], ["W", 0.9333, 0.2668, 0.0587], ["Se", 0.598, 0.9307, 0.9912], ["Se", 0.5983, 0.9309, 0.1265], ["O", 0.0636, 0.6424, 0.5742], ["Be", 0.1347, 0.239, 0.8396], ["O", 0.2081, 0.395, 0.7285], ["O", 0.7035, 0.2261, 0.7071], ["Be", 0.7334, 0.3676, 0.7285], ["N", 0.396, 0.6704, 0.7369], ["O", 0.9671, 0.346, 0.6844], ["Be", 0.0054, 0.0759, 0.567], ["Be", 0.3742, 0.1517, 0.7007], ["Be", 0.7537, 0.9772, 0.8219], ["Be", 0.3687, 0.7446, 0.6857], ["Be", 0.4059, 0.9779, 0.5413], ["Be", 0.6283, 0.7048, 0.4351], ["O", 0.0799, 0.7926, 0.7412], ["Be", 0.3387, 0.523, 0.6165], ["O", 0.0274, 0.029, 0.3147], ["O", 0.2071, 0.4884, 0.4355], ["Be", 0.0629, 0.1111, 0.4079], ["Be", 0.3085, 0.6101, 0.3304], ["Be", 0.5122, 0.6593, 0.7029], ["O", 0.6385, 0.8213, 0.3915], ["Be", 0.7808, 0.4078, 0.4879], ["O", 0.8658, 0.387, 0.539], ["Be", 0.7549, 0.5169, 0.385], ["Be", 0.7628, 0.2099, 0.4547], ["Be", 0.7569, 0.2884, 0.58], ["O", 0.7779, 0.9695, 0.8894], ["N", 0.3382, 0.0504, 0.7547], ["Be", 0.229, 0.2675, 0.7437], ["Be", 0.354, 0.6168, 0.425], ["Be", 0.4918, 0.4373, 0.2587], ["Be", 0.3126, 0.3995, 0.6789], ["Be", 0.6237, 0.2289, 0.2757], ["O", 0.2393, 0.6984, 0.4951], ["O", 0.7839, 0.0618, 0.6977], ["Be", 0.7308, 0.8771, 0.3397], ["O", 0.4174, 0.1172, 0.54], ["Be", 0.5138, 0.8412, 0.3746], ["Be", 0.7119, 0.4499, 0.6412], ["Be", 0.1, 0.3466, 0.3357], ["O", 0.3351, 0.8647, 0.584], ["Be", 0.401, 0.3806, 0.5405], ["Be", 0.182, 0.5437, 0.4915], ["O", 0.4813, 0.1051, 0.2791], ["N", 0.7925, 0.5524, 0.5132], ["Be", 0.5711, 0.0173, 0.43], ["N", 0.537, 0.5073, 0.3156], ["O", 0.7779, 0.7909, 0.3123], ["Be", 0.2272, 0.9049, 0.7331], ["Be", 0.7064, 0.6404, 0.5267], ["Be", 0.6366, 0.4363, 0.3117], ["O", 0.7759, 0.1833, 0.6089], ["O", 0.7907, 0.5633, 0.3215], ["Be", 0.3272, 0.2297, 0.4369], ["N", 0.8294, 0.712, 0.7443], ["Be", 0.9374, 0.6704, 0.7726], ["O", 0.312, 0.2582, 0.4972], ["Be", 0.4052, 0.7717, 0.5963], ["Be", 0.9032, 0.3291, 0.3027], ["O", 0.5769, 0.3409, 0.2601], ["Be", 0.1989, 0.8095, 0.3708], ["O", 0.8391, 0.5806, 0.6186], ["Be", 0.8364, 0.7242, 0.6165], ["O", 0.5548, 0.9648, 0.7384], ["N", 0.658, 0.2621, 0.4653], ["Be", 0.1075, 0.8468, 0.4665], ["Be", 0.7648, 0.5575, 0.7296], ["O", 0.8557, 0.945, 0.7913], ["O", 0.1901, 0.0961, 0.4022], ["Be", 0.1486, 0.7034, 0.7169], ["N", 0.4745, 0.9618, 0.4855], ["O", 0.9861, 0.6447, 0.8301], ["N", 0.4701, 0.5354, 0.6569], ["O", 0.2299, 0.868, 0.4295], ["Be", 0.8987, 0.877, 0.471], ["Be", 0.0755, 0.3764, 0.8624], ["Be", 0.9305, 0.8764, 0.2995], ["O", 0.5304, 0.8412, 0.6427], ["N", 0.641, 0.4264, 0.699], ["O", 0.1195, 0.2089, 0.2206], ["Be", 0.1893, 0.3916, 0.5659], ["N", 0.5356, 0.9922, 0.3645], ["Be", 0.9896, 0.541, 0.375], ["O", 0.0941, 0.2604, 0.3916], ["O", 0.4722, 0.63, 0.4572], ["N", 0.1981, 0.3553, 0.628], ["N", 0.3367, 0.2738, 0.6979], ["N", 0.6439, 0.3262, 0.5979], ["Be", 0.9694, 0.834, 0.7214], ["Be", 0.9856, 0.484, 0.7113], ["N", 0.2684, 0.6231, 0.2675], ["Be", 0.6565, 0.4377, 0.5512], ["O", 0.9431, 0.1674, 0.5346], ["O", 0.745, 0.2322, 0.3027], ["Be", 0.9114, 0.0896, 0.9019], ["N", 0.797, 0.0363, 0.3424], ["N", 0.8693, 0.4964, 0.7494], ["N", 0.2628, 0.4485, 0.3297], ["Be", 0.2501, 0.3917, 0.3968], ["O", 0.9706, 0.3974, 0.8335], ["Be", 0.703, 0.1005, 0.7466], ["Be", 0.0015, 0.0336, 0.7671], ["O", 0.7683, 0.1231, 0.8044], ["Be", 0.2461, 0.5484, 0.7467], ["O", 0.9425, 0.9296, 0.5323], ["Be", 0.2552, 0.1034, 0.7824], ["N", 0.0024, 0.9862, 0.7045], ["Be", 0.1933, 0.0856, 0.3296], ["O", 0.6166, 0.3733, 0.3732], ["Be", 0.1874, 0.7638, 0.5444], ["O", 0.2885, 0.6353, 0.6269], ["Be", 0.8937, 0.0254, 0.6788], ["O", 0.4181, 0.1506, 0.427], ["O", 0.976, 0.4681, 0.2635], ["Be", 0.0367, 0.3553, 0.4159], ["Be", 0.4403, 0.618, 0.518], ["Be", 0.1309, 0.8357, 0.3023], ["O", 0.9966, 0.8234, 0.621], ["Be", 0.8912, 0.2388, 0.831], ["Be", 0.3644, 0.3754, 0.3318], ["Be", 0.7741, 0.8143, 0.7546], ["Be", 0.6116, 0.8169, 0.5918], ["Be", 0.6892, 0.6413, 0.333], ["N", 0.0823, 0.6748, 0.3346], ["O", 0.6728, 0.6031, 0.4017], ["Be", 0.3547, 0.9421, 0.6418], ["O", 0.7059, 0.9482, 0.5537], ["N", 0.4444, 0.1048, 0.6524], ["Be", 0.2612, 0.276, 0.2466], ["Be", 0.9376, 0.6603, 0.3058], ["O", 0.9632, 0.791, 0.4472], ["Be", 0.5361, 0.4667, 0.382], ["O", 0.9235, 0.2878, 0.4575], ["O", 0.998, 0.4085, 0.3604], ["Be", 0.291, 0.1604, 0.5481], ["O", 0.7343, 0.7662, 0.4854], ["N", 0.3002, 0.8417, 0.6952], ["N", 0.1556, 0.157, 0.7925], ["Be", 0.2492, 0.2307, 0.6254], ["Be", 0.4231, 0.0061, 0.327], ["Be", 0.9018, 0.5436, 0.5577], ["Be", 0.4951, 0.4079, 0.6856], ["Be", 0.3269, 0.8364, 0.4661], ["Be", 0.0505, 0.9865, 0.6427], ["Be", 0.999, 0.6806, 0.628], ["N", 0.1494, 0.0811, 0.5904], ["Be", 0.4731, 0.2075, 0.5967], ["O", 0.3705, 0.7116, 0.3772], ["Be", 0.9402, 0.1011, 0.3171], ["Be", 0.1402, 0.605, 0.6194], ["O", 0.5643, 0.5022, 0.5471], ["O", 0.9945, 0.2499, 0.2908], ["Be", 0.7809, 0.8552, 0.5439], ["N", 0.7208, 0.0525, 0.4549], ["O", 0.6454, 0.7983, 0.7232], ["Be", 0.8756, 0.6373, 0.4595], ["Be", 0.6336, 0.9216, 0.6918], ["Be", 0.3045, 0.4993, 0.2653], ["O", 0.1236, 0.5722, 0.7544], ["Be", 0.115, 0.5904, 0.2869], ["Be", 0.5707, 0.2616, 0.4148], ["O", 0.5947, 0.8446, 0.8214], ["Be", 0.8855, 0.1184, 0.4755], ["O", 0.365, 0.4276, 0.23], ["O", 0.3427, 0.4849, 0.5498], ["Be", 0.4287, 0.9822, 0.727], ["Be", 0.601, 0.2147, 0.6598], ["Be", 0.7763, 0.992, 0.4075], ["Be", 0.4302, 0.2057, 0.2781], ["N", 0.7119, 0.7315, 0.5909], ["O", 0.4835, 0.7386, 0.5537], ["O", 0.3851, 0.2837, 0.5906], ["Be", 0.6227, 0.9633, 0.5053], ["Be", 0.0694, 0.9225, 0.5624], ["Be", 0.6901, 0.0875, 0.3348], ["N", 0.3094, 0.2247, 0.2976], ["N", 0.0008, 0.2159, 0.8714], ["Be", 0.2815, 0.0233, 0.4], ["O", 0.1479, 0.8714, 0.525], ["O", 0.378, 0.368, 0.3994], ["Be", 0.5259, 0.8074, 0.7637], ["O", 0.9102, 0.0421, 0.6183], ["O", 0.9964, 0.7981, 0.2761], ["O", 0.8828, 0.5332, 0.4175], ["O", 0.0588, 0.6142, 0.6675], ["Be", 0.8233, 0.0879, 0.583], ["Be", 0.5752, 0.5879, 0.6048], ["O", 0.9241, 0.0191, 0.4373], ["Be", 0.1015, 0.3514, 0.6769], ["N", 0.254, 0.9517, 0.3351], ["O", 0.224, 0.404, 0.8527], ["Be", 0.4963, 0.1368, 0.4835], ["Be", 0.9628, 0.3225, 0.5223], ["Be", 0.8225, 0.2123, 0.6711], ["O", 0.1066, 0.4371, 0.5343], ["Be", 0.9818, 0.5155, 0.7989], ["H", 0.0437, 0.2461, 0.2558], ["H", 0.0741, 0.114, 0.2298], ["H", 0.3172, 0.7094, 0.2454], ["H", 0.9752, 0.4497, 0.2255], ["H", 0.2996, 0.4741, 0.8335], ["H", 0.7515, 0.8777, 0.8981], ["H", 0.0695, 0.7167, 0.8439], ["H", 0.5437, 0.8585, 0.8488]]}, "definitions": "The barrier for holes is the channel's valence edge less the insulator's, and that for electrons is the insulator's conduction edge less the channel's. By our own rule, the glass's valence edge passes over one filled level for every 20 anions, which in oxides usually puts it 0.2 to 0.7 eV under the highest, and with nitrogen can put it further. Its conduction edge passes over up to as many empty levels that are spread over fewer than ten atoms.", "run_times": ["r²SCAN and HSE06 on the channel in our DFT code, 2 runs (3 to 12 atoms): 24 to 45 s each on 16 vCPUs (AMD EPYC, Intel Xeon).", "melt, quench and vibrations of the glass with PET-MAD, 6 runs (161 atoms): 1,662 to 3,516 s each on 4 vCPUs (AMD EPYC, Intel Xeon).", "r²SCAN relaxation of the glass in our DFT code, 6 runs (161 atoms): 75 to 212 s each on 16 vCPUs (AMD EPYC).", "levels of the glass in our DFT code, once with HSE06 and twice with dielectric-dependent PBE0, 6 runs (161 atoms): 147 to 275 s each on 16 vCPUs (AMD EPYC).", "melt and quench of the film with PET-MAD, 16 runs (204 atoms): 2,471 to 4,709 s each on 4 vCPUs (AMD EPYC, Intel Xeon).", "relaxation of the sheet on the film with PET-MAD and D3, 16 runs (240 atoms): 630 to 1,949 s each on 4 vCPUs (AMD EPYC, Intel Xeon).", "r²SCAN+rVV10 relaxation of the stack in our DFT code, 16 runs (240 atoms): 73 to 220 s each on 16 vCPUs (AMD EPYC, Intel Xeon)."]}